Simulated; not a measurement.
{"formula": "CdGeAs2", "space_group": "I-42d", "property": "the band gap in the modified Becke–Johnson potential, a semilocal stand-in for a hybrid", "method": {"name": "the mBJ potential, starting from the crystal as relaxed in r²SCAN+rVV10", "program": "VASP 6.6.1", "run_in": "mBJ", "in_general": "Tran and Blaha's potential (2009) is made for gaps. It is self-consistent on the ground state's structure and magnetic order, without spin–orbit coupling. In our tests against measured gaps, it erred by 0.2 eV without bias for 29 common s–p semiconductors, where r²SCAN was 0.55 too low. mBJ averaged 0.7 too low for wide-gap insulators, 0.4 for empty d shells and 1.3 for copper(I). Open d shells can be far off. VASP gives the potential and its levels, and our own scripts find the band edges.", "caveats": ["The authors of mBJ fitted its two parameters to the measured band gaps of 23 solids, and this crystal may have been among them."]}, "structure": {"cell": {"a": 5.956, "c": 11.243}, "sites": [["Cd", "4a", 0, 0, 0], ["Ge", "4b", 0, 0, 0.5], ["As", "8d", 0.2784, 0.25, 0.125]], "relaxed_in": "r²SCAN+rVV10", "starting_structure": "a calculated one from the Materials Project"}, "values": {"band_gap_in_mBJ_in_eV": 0.63, "excess_of_the_least_direct_gap_over_the_band_gap_in_mBJ_in_eV": 0}, "notes_on_the_results": {"notes": ["Band gap in mBJ, by VASP, on the structure that r²SCAN+rVV10 gave: 0.63 eV, direct, at Γ.", "The potential's strength c, which follows from the cell's mean of |∇ρ|/ρ, is 1.23. Becke and Johnson's own potential has c = 1.", "Band gap in r²SCAN+rVV10 itself, by our DFT code in the ground state: 0.16 eV, direct, at Γ."]}, "run_times": {"this_calculation": ["VASP, mBJ ground state and band-edge search (8 atoms, 5×5×5 k-mesh): 1.9 min on 16 vCPUs (AMD EPYC)."]}}